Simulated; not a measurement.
{"formula": "BaAg2GeSeS3", "space_group": "P1", "property": "Seebeck coefficient against doping and temperature", "of": {"carriers": "electrons"}, "method": {"name": "Boltzmann equation at a constant relaxation time, on r²SCAN's bands with spin–orbit coupling and without rVV10", "program": "The DFT code and BoltzTraP2 26.3.1", "known_error": "In our tests on 18 doped crystals with gaps under 1 eV in r²SCAN, it missed 76 measured coefficients by 24 μV/K in the median, and nine in ten by under 100."}, "notes": ["BoltzTraP2 interpolated the bands from 384 k-points that symmetry leaves distinct, and misses further points near the edges by about 1 meV.", "Each mass is that of one parabolic band with as many electrons and the same conductivity or Seebeck coefficient. Those are of the electrons alone, and count the undoped crystal's own among them.", "The values without an axis are for grains of all orientations side by side. In so low a symmetry the axes are the conductivity's principal ones, which are found anew at each doping and temperature.", "While one sign of carrier conducts, the coefficient depends on how the relaxation time changes with energy, and not on its length. The second set of values has scattering in proportion to the density of states, which in doped crystals missed measurements by more, nearly always falling short, and sometimes had the wrong sign.", "The highest power factor is sought among the dopings of 10¹⁷ to 10²¹ per cm³ that give the coefficient the carriers' own sign, and leave the Fermi level within 0.5 eV of the gap.", "Doping only moves the Fermi level in the static crystal's bands, which is crude at 10²¹ per cm³. Phonon drag and polarons are left out, and whether the crystal can be so doped or so heated isn't calculated.", "The remaining notes are on the crystal's structure and ground state.", "r²SCAN+rVV10 puts Cu's and Ag's filled d levels too high, so such a compound's gap is typically 0.6 to 1.1 eV too narrow, and can close."], "caution": "Some of these results are doubtful; see the notes after them.", "structure": {"cell": {"a": 6.277, "b": 6.322, "c": 6.339, "alpha": 112.53, "beta": 114.52, "gamma": 100.87}, "sites": [["Ag", "1a", 0, 0, 0], ["Ag", "1a", 0.4023, 0.3737, 0.0019], ["Ba", "1a", 0.2057, 0.6828, 0.5144], ["Ge", "1a", 0.6871, 0.1674, 0.4903], ["Se", "1a", 0.0421, 0.5291, 0.8887], ["S", "1a", 0.3405, 0.1977, 0.4896], ["S", "1a", 0.669, 0.1493, 0.1257], ["S", "1a", 0.7282, 0.8301, 0.5014]], "relaxed_in": "r²SCAN+rVV10", "starting_structure": "a calculated one from the Open Quantum Materials Database"}, "values": {"net_doping_per_cm3": [1e+18, 1e+19, 1e+20, 1e+21], "seebeck_coefficient_microvolt_per_K": {"300 K": [-400, -219, -81, -30], "600 K": [-512, -317, -145, -56], "900 K": [-548, -379, -196, -76]}, "seebeck_coefficient_with_scattering_by_density_of_states_microvolt_per_K": {"300 K": [-297, -132, -47, 37], "600 K": [-426, -237, -90, 31], "900 K": [-462, -299, -126, 17]}, "seebeck_coefficient_by_axis_microvolt_per_K": {"best conducting": {"300 K": [-394, -214, -81, -36], "600 K": [-508, -315, -145, -63], "900 K": [-547, -379, -198, -82]}, "second": {"300 K": [-397, -216, -81, -30], "600 K": [-509, -315, -144, -56], "900 K": [-540, -376, -194, -77]}, "third": {"300 K": [-415, -230, -83, -21], "600 K": [-519, -323, -146, -44], "900 K": [-557, -380, -194, -65]}}, "conductivity_over_relaxation_time_1e18_per_ohm_m_s": {"300 K": [0.084, 0.8, 6.8, 43], "600 K": [0.072, 0.71, 6.5, 41], "900 K": [0.066, 0.63, 5.8, 37]}, "conductivity_over_relaxation_time_by_axis_1e18_per_ohm_m_s": {"best conducting": {"300 K": [0.11, 0.99, 8.1, 54], "600 K": [0.087, 0.86, 7.7, 51], "900 K": [0.079, 0.76, 7.0, 46]}, "second": {"300 K": [0.082, 0.77, 6.5, 41], "600 K": [0.068, 0.67, 6.1, 38], "900 K": [0.062, 0.59, 5.5, 34]}, "third": {"300 K": [0.065, 0.64, 6.0, 35], "600 K": [0.06, 0.6, 5.6, 33], "900 K": [0.056, 0.54, 5.1, 29]}}, "undoped_seebeck_coefficient_microvolt_per_K": {"600 K": -122, "900 K": -74}, "undoped_seebeck_coefficient_with_scattering_by_density_of_states_microvolt_per_K": {"600 K": -39, "900 K": 29}, "undoped_seebeck_coefficient_by_axis_microvolt_per_K": {"best conducting": {"600 K": -99, "900 K": -53}, "second": {"600 K": -42, "900 K": -10}, "third": {"600 K": -272, "900 K": -194}}, "undoped_conductivity_over_relaxation_time_1e18_per_ohm_m_s": {"600 K": 0.0005, "900 K": 0.017}, "undoped_conductivity_over_relaxation_time_by_axis_1e18_per_ohm_m_s": {"best conducting": {"600 K": 0.00062, "900 K": 0.022}, "second": {"600 K": 0.00051, "900 K": 0.018}, "third": {"600 K": 0.00037, "900 K": 0.013}}, "undoped_carriers_of_each_sign_per_cm3": {"600 K": 3800000000000000.0, "900 K": 1.5e+17}, "fermi_level_above_the_conduction_band_bottom_eV": {"300 K": [-0.05, 0.02, 0.14, 0.47], "600 K": [-0.16, -0.04, 0.12, 0.44], "900 K": [-0.31, -0.13, 0.08, 0.4]}, "conductivity_mass_in_electron_masses": {"300 K": [0.33, 0.35, 0.41, 0.65], "600 K": [0.39, 0.4, 0.44, 0.69], "900 K": [0.45, 0.45, 0.48, 0.77]}, "seebeck_mass_in_electron_masses": {"300 K": [0.48, 0.52, 0.61, 0.99], "600 K": [0.58, 0.58, 0.63, 0.94], "900 K": [0.63, 0.63, 0.66, 0.87]}, "highest_power_factor_over_relaxation_time_1e10_W_per_m_K2_s": {"300 K": 4.9, "600 K": 14, "900 K": 25}, "doping_at_that_power_factor_per_cm3": {"300 K": 4e+19, "600 K": 1e+20, "900 K": 3e+20}, "seebeck_coefficient_at_that_power_factor_microvolt_per_K": {"300 K": -125, "600 K": -135, "900 K": -136}, "gap_of_these_bands_eV": 0.9}, "ground_state": {"method": "r²SCAN+rVV10", "program": "dft", "energy_above_hull_meV_per_atom": 2, "magnetic_order": "none"}, "notes_on_the_results": {"notes": ["The undoped crystal's own electrons and holes change the coefficient by 10 μV/K or more up to 10¹⁸ per cm³ at 900 K, and the second set's often at heavier doping and lower temperature too. Those values hang on the gap, and on giving electrons and holes the same relaxation time. r²SCAN usually makes a gap too narrow. HSE06 gives these bands a gap of 1.46 eV.", "The bands have a gap of 0.90 eV, against a gap of 0.91 eV without spin–orbit coupling.", "Within 0.3 eV of their bottom, the conduction bands have minima at Γ (one valley) and at the zone-boundary point k = (0.5, 0.5, −0.5) (one valley, 0.04 eV higher). Here k is in the reciprocal axes of the conventional cell. Valleys with a barrier of under 15 meV between them count as one.", "The undoped values hang on the gap, and the coefficient above all on the assumption that electrons and holes have the same relaxation time. At 900 K the two sets disagree even in its sign, so the bands alone don't settle it. At 600 K they hold only for a perfect crystal, since a real one's defects can outnumber so few carriers. At 300 K the gap is too wide for the sums to give them."]}, "run_times": {"this_property": ["r²SCAN single point (8 atoms, 4×4×4 k-mesh): 12 s on 4 vCPUs (AMD EPYC).", "r²SCAN single point (8 atoms, 6×6×6 k-mesh): 13 s on 16 vCPUs (AMD EPYC).", "r²SCAN single point with band energies (8 atoms, 5×5×5 k-mesh, bands at 373 k-points): 24 s on 16 vCPUs (AMD EPYC).", "r²SCAN single point with band energies (8 atoms, 5×5×5 k-mesh, bands at 30 k-points): 25 s on 4 vCPUs (AMD EPYC).", "r²SCAN+SOC single point with band energies, 3 runs (8 atoms, 120 k-points): from 31 s (bands at 140 k-points) to 50 s (bands at 160 k-points) on 16 vCPUs (AMD EPYC), summing to 1.9 min.", "BoltzTraP2, band interpolation and Boltzmann transport (8 atoms, 6 bands, 384 irreducible k-points): 8 s on 4 vCPUs (AMD EPYC).", "BoltzTraP2, band interpolation and search for valleys (8 atoms, 6 bands, 384 irreducible k-points): 5 s on 4 vCPUs (AMD EPYC).", "Together these used 44 vCPU-minutes."]}}